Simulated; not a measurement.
{"formula": "BeAlSiO4(OH)", "space_group": "P2_1/c", "property": "electric field gradients and quadrupole couplings", "method": {"name": "r²SCAN", "program": "dft", "known_error": "In our tests on 74 crystals, 83 quadrupole couplings of various elements lay typically 10% from the measured ones, and within 25% four times in five, though small ones can be far off."}, "notes": ["The gradients are for atoms at rest. Vzz is the tensor's principal value of largest size. A coupling is the size of eQVzz/h, for the isotope's tabulated quadrupole moment Q (Stone, IAEA, INDC(NDS)-0833, 2021). A site's number counts its element's sites in the structure's order.", "Our tests had no ²H. Where water or a CH₃, NH₃ or NH₄ group turns, a measured coupling is an average, and can be far smaller.", "The remaining notes are on the crystal's structure and ground state.", "The gap in r²SCAN is typically 20 to 30% too narrow, by our tests."], "caution": "Some of these results are doubtful; see the notes after them.", "structure": {"cell": {"a": 4.632, "b": 14.328, "c": 4.778, "beta": 100.26}, "sites": [["Be", "4e", 0.043, 0.1989, 0.3262], ["Al", "4e", 0.4574, 0.555, 0.2486], ["H", "4e", 0.512, 0.2043, 0.4783], ["Si", "4e", 0.0362, 0.6004, 0.6771], ["O", "4e", 0.0261, 0.7002, 0.8434], ["O", "4e", 0.1517, 0.6229, 0.3789], ["O", "4e", 0.2631, 0.5324, 0.8815], ["O", "4e", 0.2891, 0.0532, 0.8991], ["O", "4e", 0.3789, 0.168, 0.3418]], "relaxed_in": "r²SCAN", "starting_structure": "a measured one from the Crystallography Open Database"}, "values": {"sites": {"Be": {"Vzz_1e21_V_per_m2": -0.174, "asymmetry": 0.2, "isotope": "9Be", "quadrupole_coupling_size_MHz": 0.223, "highest_NQR_line_MHz": 0.112}, "Al": {"Vzz_1e21_V_per_m2": 1.24, "asymmetry": 0.62, "Vzz_axis": "towards a neighbouring O", "isotope": "27Al", "quadrupole_coupling_size_MHz": 4.38, "highest_NQR_line_MHz": 1.23}, "H": {"Vzz_1e21_V_per_m2": 4.18, "asymmetry": 0.07, "isotope": "2H", "quadrupole_coupling_size_MHz": 0.289, "highest_NQR_line_MHz": 0.221}, "Si": {"Vzz_1e21_V_per_m2": -0.76, "asymmetry": 0.8}, "O1": {"Vzz_1e21_V_per_m2": -6.05, "asymmetry": 0.66, "isotope": "17O", "quadrupole_coupling_size_MHz": 3.74, "highest_NQR_line_MHz": 1.05}, "O2": {"Vzz_1e21_V_per_m2": -7.12, "asymmetry": 0.75, "isotope": "17O", "quadrupole_coupling_size_MHz": 4.41, "highest_NQR_line_MHz": 1.22}, "O3": {"Vzz_1e21_V_per_m2": -6.4, "asymmetry": 0.94, "isotope": "17O", "quadrupole_coupling_size_MHz": 3.96, "highest_NQR_line_MHz": 1.06}, "O4": {"Vzz_1e21_V_per_m2": 6.92, "asymmetry": 0.8, "isotope": "17O", "quadrupole_coupling_size_MHz": 4.29, "highest_NQR_line_MHz": 1.17}, "O5": {"Vzz_1e21_V_per_m2": 12.4, "asymmetry": 0.71, "isotope": "17O", "quadrupole_coupling_size_MHz": 7.67, "highest_NQR_line_MHz": 2.13}}}, "ground_state": {"method": "r²SCAN", "program": "dft", "energy_above_hull_meV_per_atom": 0, "magnetic_order": "none"}, "notes_on_the_results": {"notes": ["By Löwdin's projections, Al's p orbital along the axis of Vzz holds 0.40 electrons, and the two across it 0.40 each on average. These counts move charge from anions to cations, so they compare only between sites with like neighbours, and to about 0.03 electron. In our tests an imbalance of under 0.2 electron followed the gradient poorly.", "Where the asymmetry is near 1, Vzz's sign and axis say little."]}, "run_times": {"this_property": ["r²SCAN single point with electric field gradients (36 atoms, 120 k-points): 13 s on 16 vCPUs (AMD EPYC).", "r²SCAN single point (36 atoms, 120 k-points): 18 s on 16 vCPUs (AMD EPYC).", "Together these used 8.3 vCPU-minutes."]}}